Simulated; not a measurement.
{"formula": "Gd(SeO3)Cl", "space_group": "Pnma", "property": "electronic permittivity and Born charges", "method": {"name": "HSE06 perturbation theory, with the ions held, on the structure from r²SCAN, in its magnetic order", "program": "dft", "known_error": "In our tests of HSE06 on 15 magnetic insulators, beside four in which it gave no value or didn't finish, the electronic permittivity was typically 6% from the measured one, and no crystal's mean error was much over 10%, except in two compounds of Eu, whose values were 20 and 51% too high."}, "notes": ["The indices and the reflectance, at normal incidence, hold well below the gap and above the vibrations, and the polarisability is by Clausius and Mossotti's relation. A single permittivity is a mean over directions, and the single index and the reflectance follow from the mean electronic permittivity. The principal indices are listed lowest first, and the birefringence is their spread.", "Tensors have x along a and y in the plane of a and b, and a Born tensor is that of the atom at its site's listed position, with a row for each direction of the field. An element's sites are numbered in the structure's order.", "The structure's stability wasn't tested in HSE06.", "The remaining notes are on the crystal's structure and ground state.", "The gap in r²SCAN is typically 20 to 30% too narrow, by our tests.", "r²SCAN can choose the wrong magnetic order, or give one to a crystal that really has none."], "caution": "The crystal's structure or ground state is in some doubt; see the notes after the results.", "values": {"electronic_permittivity": 3.09, "refractive_index": 1.76, "principal_refractive_indices": [1.71, 1.75, 1.809], "birefringence": 0.099, "reflectance_below_the_gap": 0.075, "electronic_polarisability_Å3_per_formula_unit": 11.3, "electronic_permittivity_tensor": [[2.93, 0, 0], [0, 3.06, 0], [0, 0, 3.27]], "born_charges_e": [{"site": "Gd", "mean": 4.16, "tensor": [[3.84, 0, -0.24], [0, 4.23, 0], [0, 0, 4.42]]}, {"site": "Se", "mean": 2.89, "tensor": [[2.25, 0, -0.75], [0, 2.98, 0], [-0.53, 0, 3.44]]}, {"site": "Cl", "mean": -1.28, "tensor": [[-1.49, 0, -0.59], [0, -0.76, 0], [-0.62, 0, -1.6]]}, {"site": "O1", "mean": -1.87, "tensor": [[-1.11, 0, 1.0], [0, -0.8, 0], [0.13, 0, -3.7]]}, {"site": "O2", "mean": -1.95, "tensor": [[-1.74, -0.24, -0.39], [-0.78, -2.82, -0.33], [-0.83, -0.53, -1.28]]}]}, "structure": {"cell": {"a": 7.345, "b": 7.043, "c": 8.9}, "sites": [["Gd", "4c", 0.1072, 0.25, 0.0389], ["Se", "4c", 0.2122, 0.25, 0.6318], ["Cl", "4c", 0.4416, 0.25, 0.1828], ["O", "4c", 0.2514, 0.25, 0.817], ["O", "8d", 0.1425, 0.5745, 0.0693]], "relaxed_in": "r²SCAN", "starting_structure": "a calculated one from the Materials Project"}, "ground_state": {"method": "r²SCAN", "program": "dft", "energy_above_hull_meV_per_atom": 0, "magnetic_order": "antiferromagnetic", "kind_of_order_is_decided_in_this_method": false}, "notes_on_the_results": {"notes": ["The remaining notes are on the crystal's structure and ground state.", "The magnetic order is undecided, since the lowest states are too close to rank with confidence."]}, "run_times": {"this_property": ["HSE06 single point (24 atoms, 8 k-points, spin-polarised): 41 s on 16 vCPUs (AMD EPYC).", "HSE06 DFPT permittivity and Born charges with their ground state (24 atoms, 8 k-points, further k-points of its own for the field's response, spin-polarised): 9.5 min on 32 vCPUs (AMD EPYC).", "Together these used 5.2 vCPU-hours."]}}